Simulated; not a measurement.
{"formula": "Mn2SnV3(PO4)6", "space_group": "P1", "property": "effective masses", "method": {"name": "r²SCAN+U without spin–orbit coupling or phonons, as the bare bands' conductivity masses, averaged over each edge's carriers at 300 K", "program": "The DFT code and BoltzTraP2 26.3.1"}, "notes": ["A carrier's mass is the harmonic mean over directions.", "The distance to the next band is the least at one k-point, among the states within 0.1 eV of the edge.", "The moments are held in their order, which a real crystal may have lost at 300 K. Another order, even of nearly the same energy, can halve or double a heavy mass.", "Values are capped at 50 mₑ. A heavier mass is only rough, and the interpolation's noise can make it far too light.", "These masses can depend strongly on the U, and with the same U two codes differed by a quarter in one of our tests. Real carriers in such a crystal may hop as small polarons, which are left out.", "The remaining notes are on the crystal's structure and ground state.", "In our tests on oxides, the gap in r²SCAN with a U missed measured ones by 0.5 eV on average, and was about as often too wide as too narrow.", "r²SCAN+U can choose the wrong magnetic order, or give one to a crystal that really has none.", "With a U, an order of the d orbitals can distort a crystal far more than it really does."], "caution": "Some of these results are doubtful; see the notes after them.", "values": {"electron_mass_mₑ": "over 50", "electron_masses_by_direction_mₑ": {"at 6° from [111]": "over 50", "at 6° from [1−11]": "over 50", "at 19° from [10−1]": "over 50"}, "electron_density_of_states_mass_mₑ": 19, "effective_density_of_conduction_states_at_300_K_per_cm3": 2.1e+21, "distance_to_the_next_conduction_band_of_its_spin_eV": 0.0, "hole_mass_mₑ": "over 50", "hole_masses_by_direction_mₑ": {"at 2° from [101]": 19, "at 19° from the normal to the ac plane": "over 50", "at 19° from [10−1]": "over 50"}, "hole_density_of_states_mass_mₑ": 15, "effective_density_of_valence_states_at_300_K_per_cm3": 1.4e+21, "distance_to_the_next_valence_band_of_its_spin_eV": 0.03}, "structure": {"cell": {"a": 8.562, "b": 8.566, "c": 8.591, "alpha": 90.28, "beta": 119.69, "gamma": 119.87}, "sites": [["Mn", "1a", 0, 0, 0], ["Mn", "1a", 0.0097, 0.4952, 0.5062], ["Sn", "1a", 0.7137, 0.6439, 0.3579], ["V", "1a", 0.2825, 0.8564, 0.1426], ["V", "1a", 0.2877, 0.359, 0.6433], ["V", "1a", 0.7107, 0.1454, 0.8568], ["P", "1a", 0.1996, 0.4553, 0.245], ["P", "1a", 0.2122, 0.9616, 0.4615], ["P", "1a", 0.4999, 0.249, 0.041], ["P", "1a", 0.5008, 0.7549, 0.9567], ["P", "1a", 0.7892, 0.5408, 0.7509], ["P", "1a", 0.7915, 0.0451, 0.5464], ["O", "1a", 0.0149, 0.2598, 0.082], ["O", "1a", 0.0372, 0.7637, 0.4494], ["O", "1a", 0.1734, 0.4414, 0.4095], ["O", "1a", 0.1791, 0.9418, 0.2673], ["O", "1a", 0.1817, 0.1129, 0.4984], ["O", "1a", 0.1839, 0.6145, 0.1841], ["O", "1a", 0.324, 0.0879, 0.0596], ["O", "1a", 0.3276, 0.5887, 0.7662], ["O", "1a", 0.3802, 0.8111, 0.9968], ["O", "1a", 0.392, 0.3176, 0.8905], ["O", "1a", 0.4113, 0.4794, 0.2967], ["O", "1a", 0.4339, 0.0027, 0.6209], ["O", "1a", 0.5674, 0.4998, 0.6776], ["O", "1a", 0.5749, 0.9997, 0.3853], ["O", "1a", 0.6198, 0.1849, 0.0008], ["O", "1a", 0.6359, 0.704, 0.1169], ["O", "1a", 0.6736, 0.9178, 0.934], ["O", "1a", 0.6862, 0.4117, 0.2386], ["O", "1a", 0.8104, 0.3811, 0.8148], ["O", "1a", 0.8216, 0.0687, 0.7411], ["O", "1a", 0.8225, 0.8859, 0.5263], ["O", "1a", 0.8251, 0.5509, 0.5886], ["O", "1a", 0.9648, 0.7348, 0.9106], ["O", "1a", 0.9749, 0.2365, 0.5643]], "relaxed_in": "r²SCAN+U (U = 1.7 eV on Mn and 1 eV on V)", "starting_structure": "a calculated one from the Materials Project"}, "ground_state": {"method": "r²SCAN+U", "program": "dft", "energy_above_hull_meV_per_atom": 9, "magnetic_order": "antiferromagnetic", "kind_of_order_is_decided_in_this_method": false}, "notes_on_the_results": {"notes": ["Electrons: 87 mₑ at 6° from [111], 490 at 6° from [1−11] and 8000 at 19° from [10−1], with a harmonic mean of 220. Their density-of-states mass, with all bands and valleys, is 19.1 mₑ. At the edge's own wavevector, the next band of its spin lies 0.03 eV higher. Among the states within 0.1 eV of the edge, that vertical distance falls to zero.", "Holes: 19.4 mₑ at 2° from [101], 240 at 19° from the normal to the ac plane and 13000 at 19° from [10−1], with a harmonic mean of 54. Their density-of-states mass, with all bands and valleys, is 14.6 mₑ. At the edge's own wavevector, the next band of its spin lies 0.13 eV lower. Among the states within 0.1 eV of the edge, that vertical distance falls to about 0.03 eV.", "The gap of these bands, 0.41 eV, is well under HSE06's, 1.68, but HSE06 can overstate the gaps of such compounds, so either may be the nearer.", "The real crystal may be a metal, without these band edges.", "The magnetic cell is twice as large as the crystal's primitive cell. That folds the bands, so the next band can be the same one, brought from another wavevector.", "The remaining notes are on the crystal's structure and ground state.", "The crystal's structure is within 0.1 Å of space group R3.", "The crystal's relaxation began in space group R3 with 36 atoms in the primitive cell, and didn't keep that symmetry.", "The magnetic order is undecided, since the lowest states are too close to rank with confidence."], "on_the_method": {"known_error": "We have no test on magnets or on bands as narrow as its electrons' and holes', whose masses depend strongly on the functional and the U, and whose real carriers often hop as small polarons."}}, "run_times": {"this_property": ["r²SCAN+U single point with band energies, 7 runs (72 atoms, 96 k-points, spin-polarised): from 4.8 min (bands at 1 k-point) to 14 min (bands at 160 k-points) on 16 vCPUs (AMD EPYC), summing to 71 min.", "BoltzTraP2, band interpolation and Boltzmann transport (72 atoms, 12 bands, 38 irreducible k-points): 3 s on 4 vCPUs (Intel Xeon).", "Together these used 19 vCPU-hours."]}}